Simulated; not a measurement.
{"formula": "CuMg3O4", "space_group": "Cmmm", "property": "vacancy", "of": {"defect": "Cu vacancy", "charge": 0}, "method": {"name": "r²SCAN supercell, relaxed in a fixed cell", "program": "dft", "known_error": "In 25 pure metals the vacancy's energy was 0.3 eV from the measured one on average and up to 1.1 eV off, and five vacancies other than O's in compounds with a gap were 0.2 to 1.1 eV too low; no alloy or metallic compound was checked, and of magnetic compounds only two oxides, whose O vacancies were 0.3 and 0.9 eV too high."}, "notes": ["It is in an antiferromagnetic supercell of 96 atoms that repeats every 10.2 Å.", "In the compound the chemical potential of Cu is at most its element's, and wherever it is lower, the vacancy costs less by as much.", "Only the neutral defect was calculated, though in a crystal with a gap a charged one may cost less.", "The remaining notes are on the crystal's structure and ground state.", "r²SCAN can choose the wrong magnetic order, or give one to a crystal that really has none."], "caution": "Some of these results are doubtful; see the notes after them.", "structure": {"cell": {"a": 6.068, "b": 8.168, "c": 3.023}, "sites": [["Cu", "2a", 0, 0, 0], ["Mg", "2b", 0.5, 0, 0], ["Mg", "4f", 0.25, 0.25, 0.5], ["O", "4h", 0.267, 0, 0.5], ["O", "4i", 0, 0.2416, 0]], "relaxed_in": "r²SCAN", "starting_structure": "a calculated one from the Alexandria database"}, "values": {"formation_energy_with_its_atom_put_in_its_element_eV": 0.96, "the_same_with_no_atom_moved_eV": 2.99, "element_as": "fcc Cu (space group Fm-3m)", "change_of_net_moment_muB": 0.8}, "ground_state": {"method": "r²SCAN", "program": "dft", "energy_above_hull_meV_per_atom": 64, "magnetic_order": "antiferromagnetic"}, "notes_on_the_results": {"notes": ["Relaxing moves the nearest atoms: 6 O by 0.12 Å outwards on average.", "The crystal's gap in r²SCAN is 0.42 eV, and the vacancy leaves 1.0 empty states in it, about 0.3 eV above the valence band, and 2.0 holes in the valence band or near it. Electrons or holes crowd the band of so small a cell, and an estimate of that, 0.55 eV, has been taken off the energy. Even so, the vacancy's energy can lie 0.5 eV from a lone one's.", "Many real oxides, nitrides and halides trap a hole on one or two anions beside a cation's vacancy, and a functional without exact exchange tends to spread it. So such a vacancy's empty levels may lie much deeper in the gap, and nothing here shows that it is a shallow acceptor.", "A learned potential (PET-OMat) gave DFT its first guess, and found no other low minimum by pushing the atoms around this vacancy. Four further starting structures for DFT had a new bond between two of the vacancy's anions. Those gave no clearly lower form.", "The remaining notes are on the crystal's structure and ground state.", "Another structure of this formula, one from the Materials Project in space group Pm-3m, lies 33 meV per atom below the crystal.", "Without a U, the gap in r²SCAN of a compound with moments on an open d shell can be several times too narrow."]}, "run_times": {"this_property": ["The learned potential PET-OMat, relaxations of a supercell with a vacancy (95 atoms, 1 defect position): 38 s on 16 vCPUs (AMD EPYC).", "r²SCAN relaxation in a fixed cell, 6 runs (16 k-points, spin-polarised): from 67 s (95 atoms, 5 steps) to 9.5 min (95 atoms, 11 steps) on 16 vCPUs, summing to 21 min.", "r²SCAN single point, 8 runs (spin-polarised): from 14 s (16 atoms, 270 k-points) to 4.0 min (95 atoms, 16 k-points) on 16 vCPUs, summing to 11 min.", "r²SCAN single point (16 atoms, 96 k-points, spin-polarised): 18 s on 4 vCPUs (Intel Xeon).", "Together these used 8.7 vCPU-hours.", "Its runs, timed or not, include those on the perfect crystal, but not any shared ones behind its element's energy."]}}